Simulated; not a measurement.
{"material": "amorphous SiO₂/largely crystalline HfO₂ with an oxide layer of 50% Ca and 50% Na", "family": "dipole layers between amorphous silica and largely crystalline hafnia", "design": {"dopant": "Na", "codopant": "Ca", "share": 50}, "added_cations_1e14_per_cm2": {"Ca": 3.63, "Na": 3.63}, "method": "Learned potentials made this structure. NEP89 quenched the two films, and PET-MAD relaxed them, and then, with every mass set to 25 u, melted the middle of the stack at 5000 K, held it at 3200 K for 4.5 ps, cooled it to 1400 K in 9 ps and then to 100 K, and relaxed it. r²SCAN at 500 eV (PAW, Γ point, dipole correction) then relaxed it for up to 12 steps, towards 0.12 eV/Å. Atoms tagged 0 stayed where the potentials put them, and those tagged 2 moved as one body. The undoped stacks' and crystalline oxides' values were calculated beforehand in the DFT code, with the same PAW files. A threshold shift is the vacuum step of a blank, which is the same stack with a layer of HfO₂, less this stack's.", "check_against_measurements": "This method missed its check: for six elements, differences between mean shifts were 0.32 V off, where 0.25 was allowed and predicting no change gives 0.44. That supports a large change's direction, and not its size. The other quantities are unchecked. No measured shift was compared for Ca. No measured shift was compared for Na.", "limits": "There is no silicon channel, gate metal or fixed charge, and the layer was put at the interface by hand. The potentials have no explicit long-range electrostatics. PET-MAD's energies favour large dipoles more than r²SCAN's do, so it probably exaggerates differences between layers. The slab's free faces can set its gap. The melt's height is fixed by an assumed volume for each oxide, which the added thickness mostly repeats.", "note": "This is one small glass. Its step scatters from glass to glass by 0.6 to 1.2 V, depending on the layer, so only the mean of many is a prediction. A state's shares are as the DFT code divides it among the atoms, and another division would give other shares.", "zero_of_the_shifts": "The blank only adds HfO₂ to HfO₂, which should shift nothing, yet its vacuum step lies 0.26 ± 0.05 V from that of the stack with no layer, for an unknown cause. So the zero of these shifts is unsure by about that much, and those from the blank were mostly more negative than the measured ones.", "threshold_shift_of_all_cells_V": {"mean": -1.185, "standard_error": 0.087, "cells": 128, "mean_from_the_stack_with_no_layer": -0.92}, "r2SCAN": {"vacuum_step_hafnia_less_silica_eV": -0.003, "slab_gap_eV": 3.588, "highest_filled_state_shares": {"O": 0.92, "Si": 0.0, "Hf": 0.04, "Na": 0.03, "Ca": 0.01}, "lowest_empty_state_shares": {"O": 0.52, "Si": 0.12, "Hf": 0.05, "Na": 0.2, "Ca": 0.11}, "threshold_shift_V": -1.49, "largest_force_left_eV_per_angstrom": 0.403, "dopants": {"Ca": {"effective_coordination_number": 4.51, "oxygen_bond_angstrom": 2.34, "share_of_its_oxygens_on_Si": 0.41, "share_of_its_oxygens_on_Hf": 0.71}, "Na": {"effective_coordination_number": 3.12, "oxygen_bond_angstrom": 2.294, "share_of_its_oxygens_on_Si": 0.58, "share_of_its_oxygens_on_Hf": 0.42}}, "Si_O_Si_bridges": 44, "oxygens_on_one_Si": 8, "O_O_bonds": 0}, "HSE06_on_that_structure": {"vacuum_step_hafnia_less_silica_eV": -0.058, "slab_gap_eV": 4.533}, "structure_from_the_learned_potentials": {"cell_angstrom": [10.5, 10.5, 28.0], "elements": "O Si Si O O Si Si O O Si O O Si O O O O O Si O O O O O O O O O Si O O Si O O O Si Si O O O Si O O O Si O O Si O O Si Si Si O Si O O O O Si O O Si Si Si O Si Si O O O O Hf Hf O Hf Hf O O O Hf Hf O O O O O O O O O O Hf O O O Hf Hf Hf O O O O O O Hf O Hf O O O O O O O O O Hf Hf Hf O O O Hf O O O Hf O O Hf Hf Hf O O Hf O O Hf O O Hf O Hf Na Ca Na O O Ca Ca Na O Ca O Na O O", "tags": "10001011111010010011000010101010111011110000100001011100011010100010011012111211221212221212222112122111222112121122222121111112121121222211112211111111111111", "positions_angstrom": [[0.032, 0.266, 9.614], [2.773, 7.508, 5.895], [5.548, 6.995, 6.699], [3.584, 1.217, 7.64], [1.918, 2.209, 9.51], [3.217, 6.475, 8.405], [10.482, 5.017, 10.412], [3.309, 3.275, 12.285], [2.874, 0.165, 10.127], [5.036, 1.816, 15.5], [8.386, 2.44, 9.044], [2.497, 7.604, 7.495], [1.319, 0.907, 10.395], [8.548, 8.969, 5.737], [0.393, 4.509, 6.474], [1.153, 1.024, 11.959], [6.854, 7.806, 7.211], [10.115, 5.268, 8.837], [3.351, 1.446, 9.193], [3.605, 1.39, 14.88], [9.142, 8.653, 8.308], [6.147, 5.694, 5.938], [2.276, 0.732, 5.508], [8.913, 0.657, 7.274], [1.502, 4.559, 10.73], [10.33, 0.14, 5.13], [7.209, 0.184, 9.528], [8.212, 4.478, 7.181], [5.76, 9.098, 12.3], [4.796, 1.503, 5.358], [9.314, 3.959, 10.976], [2.027, 4.667, 6.427], [2.953, 6.945, 9.894], [5.641, 8.648, 13.786], [4.755, 2.131, 9.672], [0.05, 9.358, 8.728], [5.308, 3.652, 9.386], [5.801, 3.116, 14.962], [5.458, 0.228, 11.814], [2.071, 7.943, 12.072], [6.69, 4.342, 6.638], [7.545, 0.778, 5.014], [4.416, 7.71, 5.743], [2.776, 3.269, 6.018], [6.99, 0.337, 11.121], [5.593, 3.934, 7.78], [2.401, 5.958, 5.46], [9.656, 5.201, 7.289], [9.346, 6.672, 6.678], [7.758, 1.748, 11.523], [8.824, 0.057, 5.742], [3.052, 4.456, 11.277], [0.482, 7.899, 11.499], [0.594, 8.383, 9.929], [1.202, 10.078, 5.835], [2.55, 5.073, 7.916], [4.798, 6.534, 8.059], [10.335, 6.353, 11.34], [4.104, 4.538, 9.992], [6.364, 1.635, 5.771], [6.659, 3.864, 10.299], [6.475, 1.238, 7.353], [8.056, 3.043, 10.506], [3.366, 1.736, 6.125], [7.773, 1.135, 8.336], [0.888, 9.844, 7.426], [3.392, 7.28, 11.393], [8.456, 7.984, 7.003], [6.737, 3.186, 5.526], [3.524, 5.824, 12.121], [4.736, 8.179, 11.41], [1.851, 8.677, 5.242], [4.598, 3.267, 18.887], [4.599, 2.167, 22.56], [8.02, 9.789, 17.251], [8.137, 3.201, 18.9], [1.019, 8.418, 18.705], [2.848, 1.019, 22.984], [9.861, 1.538, 15.434], [4.636, 1.916, 17.182], [2.846, 10.085, 21.457], [6.351, 10.083, 21.455], [8.039, 1.84, 17.348], [4.598, 3.42, 20.978], [2.652, 5.337, 15.448], [6.35, 8.71, 22.925], [9.849, 8.71, 22.937], [8.109, 8.672, 20.974], [4.607, 9.841, 17.399], [2.846, 6.272, 22.986], [7.334, 9.353, 11.762], [4.598, 0.696, 21.17], [9.846, 4.83, 21.461], [8.098, 5.948, 21.166], [6.349, 1.018, 22.983], [0.996, 7.062, 17.04], [8.165, 8.458, 18.805], [4.598, 7.418, 22.557], [2.826, 5.767, 17.355], [1.09, 8.672, 20.974], [8.101, 3.422, 20.977], [9.928, 2.044, 18.901], [2.823, 9.828, 19.291], [6.313, 2.095, 19.157], [1.097, 0.699, 21.168], [2.845, 4.831, 21.464], [4.597, 5.945, 21.171], [1.156, 3.17, 18.897], [6.351, 4.59, 19.377], [6.35, 3.46, 22.932], [2.859, 4.556, 19.287], [8.1, 0.699, 21.165], [9.844, 9.789, 19.224], [7.944, 7.051, 17.093], [1.097, 3.421, 20.981], [2.844, 8.711, 22.925], [6.348, 6.27, 22.984], [8.1, 2.166, 22.559], [6.348, 4.832, 21.46], [6.344, 5.871, 17.768], [4.599, 8.67, 20.974], [1.088, 4.532, 17.435], [9.812, 7.264, 18.897], [6.428, 0.633, 17.758], [6.36, 7.309, 19.166], [6.379, 9.817, 19.324], [7.927, 4.49, 17.337], [8.1, 7.418, 22.556], [4.65, 4.653, 17.425], [9.844, 3.458, 22.935], [9.933, 0.764, 17.269], [2.864, 0.575, 17.676], [1.095, 7.419, 22.558], [2.841, 7.332, 18.812], [9.845, 6.266, 22.986], [9.848, 10.08, 21.459], [9.848, 1.015, 22.986], [1.096, 5.946, 21.17], [4.574, 8.4, 18.842], [9.777, 4.994, 15.421], [2.935, 2.0, 19.115], [9.808, 5.762, 17.343], [2.848, 3.461, 22.936], [1.097, 2.165, 22.563], [10.073, 0.177, 13.384], [6.162, 8.768, 15.831], [1.717, 7.293, 14.727], [6.157, 0.616, 15.646], [9.79, 4.571, 19.24], [3.363, 1.144, 12.642], [1.097, 3.511, 15.421], [4.27, 4.55, 14.094], [4.851, 7.17, 17.078], [8.09, 3.082, 15.454], [1.146, 9.886, 17.25], [9.354, 6.466, 13.583], [1.326, 1.909, 17.195], [10.179, 8.51, 12.712]]}, "structure_after_r2SCAN": {"cell_angstrom": [10.5, 10.5, 28.0], "elements": "O Si Si O O Si Si O O Si O O Si O O O O O Si O O O O O O O O O Si O O Si O O O Si Si O O O Si O O O Si O O Si O O Si Si Si O Si O O O O Si O O Si Si Si O Si Si O O O O Hf Hf O Hf Hf O O O Hf Hf O O O O O O O O O O Hf O O O Hf Hf Hf O O O O O O Hf O Hf O O O O O O O O O Hf Hf Hf O O O Hf O O O Hf O O Hf Hf Hf O O Hf O O Hf O O Hf O Hf Na Ca Na O O Ca Ca Na O Ca O Na O O", "tags": "10001011111010010011000010101010111011110000100001011100011010100010011012111211221212221212222112122111222112121122222121111112121121222211112211111111111111", "positions_angstrom": [[0.037, 0.259, 9.615], [2.773, 7.508, 5.895], [5.548, 6.995, 6.699], [3.584, 1.217, 7.64], [1.938, 2.24, 9.499], [3.217, 6.475, 8.405], [10.43, 5.088, 10.435], [3.153, 3.421, 12.441], [2.863, 0.146, 10.059], [5.842, 2.202, 14.916], [8.341, 2.464, 9.037], [2.497, 7.604, 7.495], [1.343, 0.915, 10.361], [8.548, 8.969, 5.737], [0.393, 4.509, 6.474], [1.22, 1.092, 11.914], [6.854, 7.806, 7.211], [10.115, 5.268, 8.837], [3.358, 1.453, 9.188], [4.282, 1.676, 14.725], [9.142, 8.653, 8.308], [6.147, 5.694, 5.938], [2.276, 0.732, 5.508], [8.913, 0.657, 7.274], [1.45, 4.628, 10.761], [10.33, 0.14, 5.13], [7.293, 0.151, 9.548], [8.212, 4.478, 7.181], [5.403, 9.393, 12.214], [4.796, 1.503, 5.358], [9.267, 4.014, 10.98], [2.027, 4.667, 6.427], [2.913, 6.958, 9.863], [4.82, 9.372, 13.676], [4.752, 2.16, 9.648], [0.05, 9.358, 8.728], [5.277, 3.682, 9.385], [6.497, 3.45, 14.172], [5.297, 0.426, 11.494], [2.017, 8.007, 12.014], [6.69, 4.342, 6.638], [7.545, 0.778, 5.014], [4.416, 7.71, 5.743], [2.776, 3.269, 6.018], [6.926, 0.425, 11.104], [5.593, 3.934, 7.78], [2.401, 5.958, 5.46], [9.656, 5.201, 7.289], [9.346, 6.672, 6.678], [7.719, 1.807, 11.501], [8.824, 0.057, 5.742], [2.99, 4.52, 11.307], [0.439, 7.984, 11.396], [0.67, 8.345, 9.812], [1.202, 10.078, 5.835], [2.55, 5.073, 7.916], [4.798, 6.534, 8.059], [10.276, 6.453, 11.305], [4.05, 4.522, 10.019], [6.364, 1.635, 5.771], [6.628, 3.923, 10.281], [6.475, 1.238, 7.353], [8.019, 3.097, 10.493], [3.366, 1.736, 6.125], [7.773, 1.135, 8.336], [0.888, 9.844, 7.426], [3.338, 7.342, 11.341], [8.456, 7.984, 7.003], [6.737, 3.186, 5.526], [3.538, 5.907, 12.058], [4.699, 8.22, 11.323], [1.851, 8.677, 5.242], [5.477, 3.763, 18.25], [5.43, 2.686, 21.915], [8.89, 10.345, 16.613], [8.945, 3.724, 18.275], [1.828, 8.956, 18.069], [3.678, 1.537, 22.339], [10.575, 1.986, 14.829], [5.659, 2.45, 16.58], [3.676, 10.603, 20.812], [7.182, 10.601, 20.81], [8.836, 2.395, 16.709], [5.429, 3.938, 20.333], [3.48, 5.865, 14.943], [7.181, 9.229, 22.28], [10.679, 9.228, 22.291], [8.94, 9.19, 20.328], [5.458, 10.346, 16.782], [3.677, 6.79, 22.34], [7.079, 9.519, 11.997], [5.429, 1.214, 20.524], [10.677, 5.348, 20.816], [8.929, 6.466, 20.52], [7.18, 1.536, 22.338], [1.834, 7.562, 16.479], [8.942, 8.984, 18.129], [5.429, 7.936, 21.912], [3.71, 6.284, 16.83], [1.921, 9.19, 20.328], [8.931, 3.94, 20.331], [10.738, 2.569, 18.267], [3.639, 10.355, 18.604], [7.174, 2.578, 18.587], [1.928, 1.217, 20.523], [3.676, 5.349, 20.818], [5.428, 6.463, 20.525], [2.0, 3.64, 18.255], [7.186, 5.109, 18.733], [7.18, 3.978, 22.286], [3.724, 5.058, 18.64], [8.931, 1.217, 20.52], [10.676, 10.3, 18.572], [8.58, 7.633, 16.244], [1.928, 3.939, 20.336], [3.675, 9.229, 22.28], [7.179, 6.788, 22.338], [8.931, 2.684, 21.913], [7.179, 5.35, 20.815], [7.157, 6.406, 17.126], [5.43, 9.188, 20.328], [1.921, 5.026, 16.83], [10.541, 7.779, 18.179], [7.293, 1.129, 17.144], [7.177, 7.832, 18.512], [7.221, 10.328, 18.688], [8.752, 5.046, 16.731], [8.93, 7.936, 21.911], [5.524, 5.135, 16.76], [10.675, 3.976, 22.29], [10.729, 1.271, 16.657], [3.672, 1.102, 16.9], [1.926, 7.937, 21.912], [3.628, 7.844, 18.274], [10.676, 6.784, 22.34], [10.679, 10.598, 20.813], [10.679, 1.533, 22.341], [1.926, 6.465, 20.524], [5.341, 8.931, 18.242], [10.582, 5.419, 14.888], [3.796, 2.516, 18.371], [10.71, 6.193, 16.785], [3.679, 3.979, 22.291], [1.928, 2.683, 21.918], [10.077, 0.416, 13.201], [6.613, 9.256, 15.158], [2.657, 7.872, 14.363], [6.967, 1.009, 14.958], [10.631, 5.082, 18.619], [3.345, 1.234, 12.715], [1.963, 4.099, 14.728], [4.983, 4.94, 13.7], [5.544, 7.657, 16.503], [8.928, 3.588, 14.826], [1.97, 10.38, 16.568], [9.534, 7.18, 13.924], [2.104, 2.415, 16.533], [10.072, 8.832, 12.393]]}, "run_times": ["melt and quench of 2 cells with the learned potential PET-MAD, 64 runs (158 atoms): 2,185 to 5,118 s each on 4 vCPUs (AMD EPYC, Intel Xeon).", "r²SCAN relaxation, 128 runs (158 atoms): 114 to 1,376 s each on 16 vCPUs (AMD EPYC, Intel Xeon).", "HSE06 single point, 4 runs (158 atoms): 381 to 628 s each on 16 vCPUs (AMD EPYC)."]}